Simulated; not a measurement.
{"guest": "Pd", "face": "PtSi(011)", "about": "Pd in place of Pt, from the face inwards. That bears on whether it gathers at the face of a growing film of PtSi, or is buried in it. The face was cut from the crystal with a = 5.66, b = 3.63, c = 5.97 Å, with Si outermost.", "method": "Plane-wave PAW DFT in VASP 6.6.1, with its usual datasets at 450 eV. rev-vdW-DF2 made the structures, from the proposals of the learned potential PET-MAD. RPBE, BEEF-vdW and r²SCAN+rVV10 are single points on those, with all lengths scaled to each one's own lattice. The face is an ideal one, in a small cell with no other defect, and energies are electronic unless they say otherwise. The slab is Pt32Si32, 11.3 Å thick with its lowest 20 atoms held, in a cell of 0.79 nm² by 24.9 Å. Its k-mesh is 3×3 for structures and 4×4 shifted for energies, which are extrapolated from a Gaussian smearing of 0.2 eV, and have a dipole correction. The slab's runs have no spin, and each state was tested for a magnet from one start in rev-vdW-DF2. As the clean slab relaxed, an atom moved by 0.34 Å from the ideal cut. Against rev-vdW-DF2's, lengths are +0.7% in RPBE, +0.5% in BEEF-vdW, -0.5% in r²SCAN+rVV10. The guest is counted from solid Pd, and the atom that it replaces from solid Pt, which needn't be in equilibrium with this compound.", "search": "One Pt atom was replaced in each of 2 of its planes. At each site, PET-MAD relaxed 32 starts up to 1.5 Å off the site, and DFT the lowest one or two that stayed within 2.4 Å of it and left the other atoms on theirs. Any structure in which whole planes of the film had slid was set aside, even if lower, since these values are for the unfaulted film. The guest may be lower between the atoms, on top of the face, or where a neighbour has filled the site, none of which is sought here, and nor is any barrier.", "known_errors": ["Our check against measurements, mostly quoted ones, had only lone atoms in pure metals, with no halogen and only two on a lattice site. It added the interstitials' zero-point energies. For the deepest H's energy against the enthalpy of solution in the bulk, in 14 cases (H), rev-vdW-DF2 was off by a mean 0.11 eV (24% of their mean size), and by 21% in the changes between them, which met our mark. The first figure is 42% in RPBE, 52% in BEEF-vdW and 23% in r²SCAN+rVV10. For the face's state against the deepest, beside the enthalpy of segregation, in 15 cases (C, S, Si and H), rev-vdW-DF2 was off by a mean 0.29 eV (23% of their mean size), and by 56% in the changes between them, which missed our mark. The first figure is 25% in RPBE, 25% in BEEF-vdW and 30% in r²SCAN+rVV10. Those on a lattice site were off by 0.70 eV (50%) and 0.75 eV (79%), against measurements that we had marked beforehand as weak.", "In random samples, the differences between a case's states and tops moved by a mean 0.01 eV (1% of their mean size) and at most 0.10 eV, in 174 cases, with two more k-points each way in rev-vdW-DF2. Lone atoms' formation energies then moved by a mean 0.01 eV (1% of their mean size) and at most 0.14 eV, in 171 cases. The Bader charges' grid wasn't tested.", "Our DFT code, a second code with its own datasets, differed on the energies between states and tops by a mean 0.02 eV (1% of their mean size) and at most 0.14 eV, in 122 cases, and in r²SCAN+rVV10 by a mean 0.02 eV (1% of their mean size) and at most 0.15 eV, in 122 cases. It didn't repeat the formation energies.", "On lattice sites, a larger slab moved those differences in rev-vdW-DF2 by a mean 0.11 eV (13% of their mean size) and at most 0.53 eV, in 18 cases, and the formation energies by a mean 0.09 eV (5% of their mean size) and at most 0.59 eV, in 20 cases.", "Between the atoms, a larger slab moved those differences in rev-vdW-DF2 by a mean 0.08 eV (4% of their mean size) and at most 0.37 eV, in 9 cases, and the formation energies by a mean 0.05 eV (4% of their mean size) and at most 0.20 eV, in 9 cases.", "With three times the starts, on the same potential, 1 of 119 states and 1 of 15 tops were new or over 0.05 eV lower."], "sites": [{"site_under_the_outermost_atoms_Å": 1.0, "the_guest_lies": "in the site", "formation_energy_eV": {"rev-vdW-DF2": 0.23, "RPBE": 0.3, "BEEF-vdW": 0.3, "r²SCAN+rVV10": 0.34, "range": "0.11 eV, 38% of their mean size", "signs": "agree"}, "energy_over_that_at_4.0_Å_eV": {"rev-vdW-DF2": 0.08, "RPBE": 0.08, "BEEF-vdW": 0.08, "r²SCAN+rVV10": 0.09, "range": "0.01 eV, of values near zero", "signs": "agree"}, "in_rev-vdW-DF2": {"move_off_the_site_Å": 0.06, "height_over_the_clean_face's_outermost_atoms_Å": -0.92, "nearest_neighbours_Å": {"Si": [2.39, 2.47, 2.49, 2.49, 2.51], "Pt": [2.83, 2.85]}, "bader_charge_e": -0.58, "largest_move_of_a_film_atom_Å": 0.06, "it_and_its_neighbours_Å": "Pd 0.00 0.00 -0.92; Si -0.38 -1.09 -3.02; Si 2.23 -0.51 -1.86; Si -2.27 -0.51 -0.04; Si 0.03 2.30 -1.88; Si 0.99 -2.11 0.00; Pt -1.24 -2.54 -1.16; Pt -2.23 1.74 -1.18"}}, {"site_under_the_outermost_atoms_Å": 4.0, "the_guest_lies": "in the site", "formation_energy_eV": {"rev-vdW-DF2": 0.15, "RPBE": 0.22, "BEEF-vdW": 0.23, "r²SCAN+rVV10": 0.25, "range": "0.10 eV, 47% of their mean size", "signs": "agree"}, "in_rev-vdW-DF2": {"move_off_the_site_Å": 0.05, "height_over_the_clean_face's_outermost_atoms_Å": -3.94, "nearest_neighbours_Å": {"Si": [2.43, 2.44, 2.47, 2.51, 2.59, 2.76], "Pt": [2.85, 2.9, 2.9]}, "bader_charge_e": -0.56, "largest_move_of_a_film_atom_Å": 0.06, "it_and_its_neighbours_Å": "Pd 0.00 0.00 -3.94; Si -0.02 2.27 -3.07; Si 0.86 0.64 -6.13; Si 2.28 -0.44 -3.08; Si 0.92 -2.05 -5.05; Si -2.28 -0.47 -5.06; Si -0.95 -1.57 -1.88; Pt -1.31 -2.52 -4.18; Pt 2.22 1.84 -4.18; Pt -2.27 1.80 -4.15"}}], "run_times": ["rev-vdW-DF2 single points on a crystal at several volumes in VASP, 3 runs (1 to 8 atoms): 353 to 790 s each on 16 vCPUs (AMD EPYC, Intel Xeon).", "RPBE single points on a crystal at several volumes in VASP, 3 runs (1 to 8 atoms): 21 to 208 s each on 16 vCPUs (AMD EPYC).", "BEEF-vdW single points on a crystal at several volumes in VASP, 3 runs (1 to 8 atoms): 225 to 862 s each on 16 vCPUs (AMD EPYC, Intel Xeon).", "r²SCAN+rVV10 single points on a crystal at several volumes in VASP, 3 runs (1 to 8 atoms): 84 to 845 s each on 16 vCPUs (AMD EPYC).", "a search with the learned potential PET-MAD, 3 runs (64 atoms): 58 to 73 s each on 16 vCPUs (AMD EPYC).", "rev-vdW-DF2 relaxation of a slab in VASP, with the learned potential PET-MAD choosing the steps, 4 runs (64 atoms): 522 to 879 s each on 16 vCPUs (AMD EPYC, Intel Xeon).", "rev-vdW-DF2 single point on a slab in VASP, with Bader's charges by critic2, 3 runs (64 atoms): 338 to 366 s each on 16 vCPUs (AMD EPYC, Intel Xeon).", "RPBE, BEEF-vdW and r²SCAN+rVV10 single points on a slab in VASP, 3 runs (64 atoms): 1,527 to 2,164 s each on 16 vCPUs (AMD EPYC, Intel Xeon).", "rev-vdW-DF2 test for spin in VASP, 3 runs (64 atoms): 1,245 to 7,237 s each on 16 vCPUs (AMD EPYC)."]}